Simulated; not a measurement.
{"formula": "TaMn", "space_group": "Pm-3m", "property": "optical response and colour of a metal", "method": {"name": "r²SCAN", "program": "dft", "known_error": "In our tests on 21 metals, its reflectance near 633 nm missed the measured one by 4 percentage points in the median, but by 19 to 28 in copper, TiN and AuAl₂, and in an earlier test by 38 in VN."}, "notes": ["The spectrum is that of independent particles, without local fields or spin–orbit coupling. The free electrons' damping isn't calculated, but taken as 0.1 eV. The transitions between bands are smeared by 0.1 eV, and their lifetimes, which would smooth peaks and dips, are left out.", "A reflectance is a flat surface's at normal incidence, and the colour is that of its mirror reflection in daylight. They and ε are means over polarisations. The film is free-standing and has that mean ε, and the sunlight is AM1.5G. The sphere is far smaller than the wavelength, and a value for a range is a mean over photon energy.", "The lowest plasmon is taken as the first energy at which ε₁ rises through zero with an ε₂ under 2, or under 5 if that zero is sharp. The strongest peak of energy loss can lie far higher. Over 8 eV ε₁ often grazes zero, so the plasmon can be many eV wide, and another zero could have counted. Its energy hasn't been tested against measurement."], "structure": {"cell": {"a": 3.045}, "sites": [["Ta", "1a", 0, 0, 0], ["Mn", "1b", 0.5, 0.5, 0.5]], "relaxed_in": "r²SCAN", "starting_structure": "a calculated one, made by putting other elements into a structure from the Materials Project or the Crystallography Open Database and relaxing it with the learned potential PET-OMat"}, "values": {"unscreened_plasma_energy_of_free_electrons_eV": 4.55, "lowest_plasmon_eV": 22.43, "interband_onset_eV": null, "reflectance_percent": {"450 nm": 60, "550 nm": 59, "633 nm": 58, "650 nm": 58}, "permittivity_at_633_nm": {"ε1": 22, "ε2": 35}, "interband_ε2": {"0.5 eV": 0.45, "0.75 eV": 1.3, "1 eV": 4.2, "1.25 eV": 18, "1.5 eV": 26, "2 eV": 35, "3 eV": 30, "5 eV": 16}, "colour_CIELAB": {"L*": 81, "a*": -1, "b*": -1, "C*": 1}, "sunlight_absorbed_by_an_opaque_piece_percent": 44, "daylight_through_a_10_nm_film_percent": 10, "absorption_of_a_small_sphere_in_water_um2_per_um3": {"400 to 700 nm": 6.6, "700 to 1350 nm": 1.8}, "mean_interband_ε2_from_800_to_2500_nm": 9.8}, "ground_state": {"method": "r²SCAN", "program": "dft", "energy_above_hull_meV_per_atom": 0, "magnetic_order": "none"}, "notes_on_the_results": {"notes": ["The mean ε₁ first rises through zero at 0.75 eV, but with an ε₂ of 6.1 that is too damped to count as a plasmon. The lowest zero that is sharp, or has little loss, is the plasmon at 22.43 eV.", "Up to 8 eV, the mean ε₂ of the transitions between bands has local peaks of 39 at 2.4 eV and 20 at 4.8 eV. It is already over 1 at 0.3 eV, the lowest energy that is looked at, so no onset is given. But it falls under 1 higher up. Counting only energies below 5 eV, it stays there longest from 0.42 eV, and that stretch ends at 0.68 eV. A clear window, in which it stays under 1 just above the plasmon, is looked for only where the plasmon lies under 5 eV.", "Between 0.5 and 5 eV, a small sphere of it in water absorbs with its most prominent peak at 0.72 eV, where its cross-section for each volume is 12 μm² per μm³ and ε is −3.3 + 6.6i. By 5 eV that cross-section has risen further, to 33. The sphere's plasmon needs ε₁ near −3.5 and a small ε₂."]}, "run_times": {"this_property": ["r²SCAN single point with independent-particle optics (2 atoms, 2,048 k-points, 35 bands, k·p interpolation between the k-points): 17 s on 4 vCPUs (AMD EPYC)."]}}